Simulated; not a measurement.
{"formula": "Li2AtBr", "space_group": "P3m1", "property": "refractive index and optical absorption", "method": {"name": "r²SCAN+rVV10 by independent particles, moved to HSE06's gap, without excitons, local fields, phonons or spin–orbit coupling", "program": "dft", "known_error": "In our tests on 54 crystals with direct gaps over 1.2 eV, it missed the refractive index measured below the gap by 3% on average, while Abbe numbers were about a quarter too high, and absorption near the edge was often only half the measured."}, "notes": ["If p, d or f levels of At form a band edge, spin–orbit coupling mixes them, which can shrink the spread between polarisations.", "The onsets rest on HSE06's gap, which is too narrow in such halides, and leave out excitons, which lower a real edge and so take back part of that error. In our tests on five, that gap lay from 1.5 eV under the measured edge of absorption to 0.3 above it.", "The remaining notes are on the crystal's structure and ground state.", "Nearly all the compounds of At from which the hull is built are copies of like elements' compounds, so a missing competing phase is likelier than usual.", "Spin–orbit coupling, left out unless a result names it, is strong in At. In our r²SCAN tests it raised four astatides' formation energies by 0.2 eV per At atom, lowered KAtF₄'s by as much, and narrowed the astatides' gaps by up to 0.9 eV.", "The gap in r²SCAN+rVV10 is typically 20 to 30% too narrow, by our tests.", "With spin–orbit coupling a gap in r²SCAN+rVV10 is usually too narrow, so it needn't be nearer the real one than the gap without."], "caution": "Some of these results are doubtful; see the notes after them.", "structure": {"cell": {"a": 4.402, "c": 7.09}, "sites": [["Li", "1a", 0, 0, 0], ["Li", "1b", "1/3", "2/3", 0.4326], ["At", "1a", 0, 0, 0.5919], ["Br", "1b", "1/3", "2/3", 0.0816]], "relaxed_in": "r²SCAN+rVV10", "starting_structure": "a guess, made by putting other elements into another crystal's structure, with its cell estimated from like compounds, by learned potentials and a fit to DFT's volumes"}, "values": {"refractive_index_at_long_wavelengths": 1.82, "electronic_permittivity": 3.32, "refractive_index_at_589_nm": 1.87, "birefringence_at_long_wavelengths": 0.006, "birefringence_at_589_nm": 0.005, "abbe_number": 26, "onset_of_direct_absorption_at_1_per_μm_eV": 4.16, "onset_above_band_gap_eV": 0.06, "onset_of_direct_absorption_at_10_per_μm_eV": 5.69, "direct_absorption_at_589_nm_per_μm": 0, "efficiency_of_an_ideal_solar_cell_0.5_μm_thick_by_direct_absorption_percent": 0.0}, "ground_state": {"method": "r²SCAN+rVV10", "program": "dft", "energy_above_hull_meV_per_atom": 34, "magnetic_order": "none"}, "notes_on_the_results": {"notes": ["Every transition is moved up by 0.42 eV, which makes the least direct gap 4.10 eV, as in HSE06. That is also its band gap.", "The transition across r²SCAN+rVV10's least direct gap, at Γ, is allowed: its Kane energy 2|p|²/m is 3.28 eV, as a mean over polarisations (4.9 across c and 0.00 along c). That is summed over the 2 transitions within about 0.03 eV of the lowest.", "Some polarisation reaches 1 per μm at 4.13 eV, and at 4.90 eV all of them do, a spread of 0.77 eV. By axis, it is first reached at 4.13 eV across c and 4.90 eV along c.", "Up to 11 eV, the mean ε₂, smoothed by 0.1 eV, has peaks of 6.0 at 6.9 eV, 6.0 at 7.9 eV, 5.9 at 8.4 eV and 3.8 at 10.4 eV.", "Spin–orbit coupling, which is left out, narrows the least direct gap by 0.99 eV, and may move the onsets by as much. A solar cell's efficiency could be far from this one."]}, "run_times": {"this_property": ["HSE06 single point with band energies (4 atoms, 75 k-points, bands at 1 k-point): 24 s on 16 vCPUs (AMD EPYC).", "r²SCAN+rVV10 single point with independent-particle optics, 2 runs (4 atoms, 196 k-points): 23 s (1 k-point for the optics, 11 empty bands) and 1.7 min (22 empty bands, k·p interpolation between the k-points) on 4 vCPUs (Intel Xeon).", "Together these used 15 vCPU-minutes."]}}